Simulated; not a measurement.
{"formula": "Li6CrH8", "space_group": "Fm-3m", "property": "electric field gradients and quadrupole couplings", "method": {"name": "r²SCAN", "program": "dft", "known_error": "In our tests on 74 crystals, none a known magnet or with a U, 83 quadrupole couplings lay typically 10% from the measured ones, but small ones can be far off, and in four salts with nearly degenerate d orbitals Fe's Mössbauer splittings were mostly 1.6 to 3 times too large."}, "notes": ["The gradients are for atoms at rest. Vzz is the tensor's principal value of largest size. A coupling is the size of eQVzz/h, for the isotope's tabulated quadrupole moment Q (Stone, IAEA, INDC(NDS)-0833, 2021). A site's number counts its element's sites in the structure's order.", "The gradients are those of the magnetic state, whose order, uneven filling of the orbitals or slight distortion can give a site a gradient or an asymmetry that the structure's symmetry forbids. Where it makes a site's atoms differ, the largest is given. An NQR line leaves out the hyperfine field of that order, which would split it.", "Our tests had no ²H.", "The remaining notes are on the crystal's structure and ground state.", "r²SCAN can give a metal moments that are too large, or that the real one lacks, and can choose the wrong order.", "r²SCAN puts the magnetic metals Cr, Fe and Co too low in energy beside many of their compounds, so this crystal's energy above the hull may be too high."], "values": {"sites": {"Li": {"Vzz_1e21_V_per_m2": 0.06, "asymmetry": 0.48, "Vzz_axis": "along ⟨110⟩", "isotope": "7Li", "quadrupole_coupling_size_MHz": 0.056, "highest_NQR_line_MHz": 0.029}, "Cr": {"Vzz_1e21_V_per_m2": 0.0}, "H1": {"Vzz_1e21_V_per_m2": 0.0}, "H2": {"Vzz_1e21_V_per_m2": 0.24, "asymmetry": 0.0, "isotope": "2H", "quadrupole_coupling_size_MHz": 0.016, "highest_NQR_line_MHz": 0.012}}}, "structure": {"cell": {"a": 8.092}, "sites": [["Li", "24d", 0, 0.25, 0.25], ["Cr", "4a", 0, 0, 0], ["H", "8c", 0.25, 0.25, 0.25], ["H", "24e", 0.2255, 0, 0]], "relaxed_in": "r²SCAN", "starting_structure": "a calculated one, made by putting other elements into a structure from the Materials Project or the Crystallography Open Database and relaxing it with the learned potential PET-OMat"}, "ground_state": {"method": "r²SCAN", "program": "dft", "energy_above_hull_meV_per_atom": 41, "magnetic_order": "ferromagnetic"}, "notes_on_the_results": {"notes": ["At H2, a coarser mesh of k-points may change the gradient by up to a quarter, or by 0.04 × 10²¹ V/m² where it is small.", "The remaining notes are on the crystal's structure and ground state.", "The ground state's Fermi level lies about 1.2 eV above a gap of about 1.7 eV, with 1 electron between them for every 15 atoms."]}, "run_times": {"this_property": ["r²SCAN single point with electric field gradients (15 atoms, 11×11×11 k-mesh, spin-polarised): 14 s on 16 vCPUs (Intel Xeon).", "r²SCAN single point with electric field gradients (15 atoms, 9×9×9 k-mesh, spin-polarised): 27 s on 4 vCPUs (AMD EPYC).", "Together these used 5.5 vCPU-minutes."]}}